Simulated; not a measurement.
{"formula": "Sr2In2O5", "space_group": "Ima2", "property": "point defect", "of": {"defect": "Cl on O's site", "site": ["O", "8c", 0.1385, 0.0782, 0.4436]}, "method": {"name": "r²SCAN supercell at one k-point, searched from several starting structures in PBEsol, relaxed in VASP, given its energies by single points in our DFT code, corrected for its size, and set against HSE06's band edges", "program": "VASP 6.6.1 for the supercells' structures, with our DFT code for their energies, our DFT code for the band edges and the permittivity, and pydefect 0.10.1 for the correction", "known_error": "Twenty donors' levels were 0.15 eV from measured ones on average, but the seven deeper than 0.1 eV were 0.4 off and the worst 1.4; formation energies were 0.5 eV off for Schottky and Frenkel pairs, nearly all in halides, and a like calculation of neutral oxygen vacancies was 0.8 eV off. All those tests but the oxygen vacancies' had VASP's energies for the supercells, and not our DFT code's. The cells weren't relaxed again in our DFT code, which would usually change the energies only slightly."}, "notes": ["The remaining notes are on the crystal's structure and ground state.", "The gap of an oxide of Zn, Cd, In or tetravalent Sn in r²SCAN is often half the real one."], "caution": "Some of these results are doubtful; see the notes after them.", "values": {"host_band_gap_eV": 2.3, "stable_charges": [1, -1], "further_charges_may_be_stable": true, "transition_levels": [{"charges": "+1/-1", "above_valence_band_eV": 2.22, "below_conduction_band_eV": 0.09}], "formation_energy_with_fermi_level_at_valence_band_top_eV": {"+1": -0.61, "-1": 3.82}, "formation_energy_with_fermi_level_in_mid_gap_eV": 0.54, "growth_for_these_energies": {"favours_the_defect": "most", "chemical_potentials_from_elements_at_0_K_eV": {"Cl": -3.02, "O": -3.25}, "in_equilibrium_with": ["the phases into which the crystal would decompose, in its place", "elemental In", "solid SrIn₂O₄ from the Materials Project", "solid Sr₄OCl₆ from the Materials Project"]}}, "structure": {"cell": {"a": 15.862, "b": 6.066, "c": 5.837}, "sites": [["Sr", "8c", 0.107, 0.025, 0], ["In", "4a", 0, 0, 0.4866], ["In", "4b", 0.25, 0.5634, 0.028], ["O", "4b", 0.25, 0.6178, 0.3858], ["O", "8c", 0.0161, 0.7442, 0.2403], ["O", "8c", 0.1385, 0.0782, 0.4436]], "relaxed_in": "r²SCAN", "starting_structure": "a measured one from the Crystallography Open Database"}, "ground_state": {"method": "r²SCAN", "program": "our DFT code", "energy_above_hull_meV_per_atom": 46, "magnetic_order": "none"}, "notes_on_the_results": {"notes": ["Charges from +1 to −1 were calculated, in a supercell of 90 atoms whose images lie 12.2 Å apart. There, at one mean-value k-point, away from Γ, VASP relaxed eleven defect structures with PBEsol, and then, with r²SCAN, the best at each charge that the defect held. A relaxation stops, often at its first step in the second functional, once it is predicted to gain under 4 meV more in the first or 8 meV in the second, and that gain is counted. One that runs out of steps may have up to 50 meV left. The size correction (after Kumagai and Oba) uses a static permittivity of 11.4 to 15.8 by axis. Of three sites it is on the one that is lowest at a charge of +1, by 0.89 and 0.91 eV in PBEsol. Its other charges were started only there, and on another site its levels may differ.", "Aligned by the mean electrostatic potential, HSE06's valence-band top lies 0.61 eV below r²SCAN's, and its conduction-band bottom 0.22 eV above r²SCAN's, whose gap is 1.47 eV with the supercell's settings. Unless it is said below, a deep level stays put while those edges move, so its depth changes by that edge's shift.", "The formation energies and levels are from single points in our DFT code with r²SCAN, at the same k-point, on the structures that VASP relaxed: the perfect cell's and the defect's at charges of +1 and −1. The elements' energies are our DFT code's too, as the chemical potentials are. The structures, the spins and the orbitals that decide which states count are VASP's. So are r²SCAN's own gap and band edges above.", "The level (+1/−1) takes more than one electron at once, but there the charge 0 lies 0.06 eV higher by a hydrogen-like estimate, so near that a negative U isn't shown.", "At a charge of +1, it has 2 In at 2.61 to 2.84 Å and 4 Sr at 2.85 to 3.64 Å, where O had 2 In at 2.03 to 2.26 Å and 4 Sr at 2.48 to 3.71 Å, and lies 0.4 Å off the site, and one In atom has moved 1.0 Å away from the defect's site. At a charge of −1, it has 2 In at 2.57 to 2.77 Å and 3 Sr at 2.79 to 3.47 Å, where O had 2 In at 2.03 to 2.26 Å and 3 Sr at 2.48 to 3.30 Å, and lies 0.4 Å off the site, and one O atom has moved 1.5 Å away from the defect's site.", "These energies put the crystal 46 meV per atom above its competing phases of other formulas, so it is taken as level with them, which narrows the chemical potentials' range or fixes them.", "At a charge of −1 the extra electrons spread widely from each of the search's usual starting structures that settled in PBEsol, whose conduction band lies too low. So four distorted starting structures were relaxed again at a k-point where that band lies 0.41 eV higher. The lowest structure that kept those electrons localised was relaxed in r²SCAN at the usual k-point, and kept them there too.", "Cl₂ and O₂ are taken as no richer than at 1000 K and 1 bar, and all else is at 0 K. With the Fermi level less than 0.61 eV above the valence-band top its energy is below zero, so it would form until it had pushed the Fermi level back.", "The level (+1/−1) lies so near the conduction-band bottom that the charge −1 may not be stable. Only the nearest neighbours are listed, so longer bonds may be left out."]}, "run_times": {"this_property": ["Our DFT code, r²SCAN single point, 4 runs: from 14 s (18 atoms, 32 k-points) to 2.0 min (90 atoms, 1 k-point, charged cell) on 4 vCPUs (Intel Xeon), summing to 4.6 min.", "Our DFT code, HSE06 single point (18 atoms, 64 k-points): 2.0 min on 16 vCPUs (AMD EPYC).", "Our DFT code, r²SCAN single point with band energies (18 atoms, 64 k-points, bands at 4 k-points): 25 s on 4 vCPUs (Intel Xeon).", "Our DFT code, r²SCAN DFPT Γ-point phonons, permittivity and Born charges with their ground state (18 atoms, 120 k-points, further k-points of its own for the field's response): 1.8 min on 16 vCPUs (AMD EPYC).", "pydefect, finite-size charge corrections, 11 runs: 2 s each on 4 vCPUs, summing to 22 s.", "Its runs, timed or not, include those on the perfect crystal, and any on an element, but not those behind its hull of competing phases."]}}